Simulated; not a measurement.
{"formula": "MgV3O8", "space_group": "C2/c", "property": "refractive index and optical absorption", "method": {"name": "r²SCAN+U by independent particles, moved to HSE06's gap, without excitons, local fields, phonons or spin–orbit coupling", "program": "dft", "known_error": "We have no test on magnets, and in our tests on 54 other crystals with direct gaps over 1.2 eV, it missed the refractive index measured below the gap by 3% on average."}, "notes": ["In a magnet one shift for all transitions is crude, and those within an ion's own shell, which colour many such crystals, are missing.", "The onsets share the error of HSE06's gap. In our tests on seven magnetic oxides of Ti or V, HSE06's gap was 0.9 to 2.2 eV wider than the measured one.", "The remaining notes are on the crystal's structure and ground state.", "r²SCAN+U can choose the wrong magnetic order, or give one to a crystal that really has none.", "A U can give moments to a compound with one d electron that really has none, as it does the metal SrVO₃, and VO₂, whose ions really pair."], "caution": "The crystal's structure or ground state is in some doubt; see the notes after the results.", "structure": {"cell": {"a": 10.349, "b": 8.544, "c": 13.737, "beta": 101.5}, "sites": [["Mg", "8f", 0.216, 0.0647, 0.3516], ["V", "8f", 0.0161, 0.2569, 0.8882], ["V", "8f", 0.079, 0.2504, 0.1452], ["V", "8f", 0.2206, 0.4287, 0.3681], ["O", "8f", 0.0737, 0.2668, 0.0202], ["O", "8f", 0.079, 0.417, 0.8451], ["O", "8f", 0.0795, 0.0977, 0.8521], ["O", "8f", 0.0874, 0.2526, 0.344], ["O", "8f", 0.1559, 0.2504, 0.6422], ["O", "8f", 0.1627, 0.0813, 0.1846], ["O", "8f", 0.1646, 0.4055, 0.1973], ["O", "8f", 0.2478, 0.0571, 0.5117]], "relaxed_in": "r²SCAN+U (U = 1 eV on V)", "starting_structure": "a calculated one from the Alexandria database"}, "values": {"refractive_index_at_long_wavelengths": 2.1, "electronic_permittivity": 4.42, "refractive_index_at_589_nm": 2.19, "refractive_index_at_589_nm_by_polarisation": {"at 31° from c": 2.16, "at 42° from a": 2.18, "along b": 2.22}, "birefringence_at_long_wavelengths": 0.045, "birefringence_at_589_nm": 0.052, "abbe_number": 16, "onset_of_direct_absorption_at_1_per_μm_eV": 2.98, "onset_above_band_gap_eV": 0.04, "onset_of_direct_absorption_at_10_per_μm_eV": 3.39, "direct_absorption_at_589_nm_per_μm": 0, "efficiency_of_an_ideal_solar_cell_0.5_μm_thick_by_direct_absorption_percent": 4.6}, "ground_state": {"method": "r²SCAN+U", "program": "dft", "energy_above_hull_meV_per_atom": 4, "magnetic_order": "antiferromagnetic", "kind_of_order_is_decided_in_this_method": false}, "notes_on_the_results": {"notes": ["Every transition is moved up by 1.33 eV, which makes the least direct gap 2.95 eV, as in HSE06. That is also its band gap, to within 0.02 eV.", "The transition across r²SCAN+U's least direct gap, at Γ, is weak: its Kane energy 2|p|²/m is 0.05 eV, as a mean over polarisations. That is summed over the 2 transitions within about 0.03 eV of the lowest. The first transition at that point whose mean Kane energy is 1 eV or more lies 2.14 eV higher.", "Some polarisation reaches 1 per μm at 2.97 eV, and at 3.18 eV all of them do, a spread of 0.21 eV. The first polarisation lies along b and the last nearly perpendicular to the ab plane, 90° apart.", "Up to 10 eV, the mean ε₂, smoothed, has peaks of 0.94 at 3.4 eV, 0.53 at 4.1 eV and 6.7 at 6.1 eV.", "Sunlight (AM1.5G) offers 2.2 mA/cm² above the band gap of 2.94 eV, of which a film 500 nm thick on a mirror, with no reflection at its front, absorbs 1.9. With only the radiative loss of a perfect absorber with that gap, a film's efficiency would be 4.6%.", "The remaining notes are on the crystal's structure and ground state.", "The magnetic order is undecided, since the lowest states are too close to rank with confidence.", "The gap depends on the order: in r²SCAN+U and on the same k-points, another state, with a net moment of 1.0 μB per formula unit, has a gap that is 0.06 eV narrower."]}, "run_times": {"this_property": ["HSE06 single point with band energies (48 atoms, 16 k-points, bands at 3 k-points, spin-polarised): 2.2 min on 32 vCPUs (AMD EPYC).", "r²SCAN+U single point with independent-particle optics, 2 runs (48 atoms, 72 k-points, spin-polarised): 3.7 min (1 k-point for the optics, 126 empty bands) and 33 min (193 empty bands) on 16 vCPUs (AMD EPYC).", "Together these used 11 vCPU-hours."]}}